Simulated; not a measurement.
{"formula": "ScSbO3", "space_group": "R3m", "property": "large polarons", "method": {"name": "r²SCAN, by Fröhlich's model and Feynman's solution of it, from the band masses, the Born charges and the vibrations at Γ", "program": "dft", "known_error": "In our tests on six simple semiconductors and halides, the electrons' coupling lay within 20% of the value that follows from measurements in five (listed by Devreese, arXiv:cond-mat/0004497) and was half of it in CuCl (whose measured phonon we took from memory), and holes, edges of d or f bands and compounds of Pb, Bi or Po weren't tested."}, "notes": ["Spin–orbit coupling is left out. Where an edge is made of the levels of Sb, other than s levels, it can change that carrier's mass severalfold, and the other values change with the mass.", "Masses are in electron masses, at the polar phonons' energy from each band edge, and α is the Fröhlich coupling. The model leaves out short-range forces, which can trap a carrier whatever its α.", "Here k is in the reciprocal vectors of the cell that is given.", "The remaining notes are on the crystal's structure and ground state.", "The gap in r²SCAN is typically 20 to 30% too narrow, by our tests."], "values": {"electron_frohlich_coupling": 1.53, "electron_polaron_binding_meV": 116, "electron_polaron_mass_m_e": 0.82, "hole_frohlich_coupling": null, "hole_polaron_binding_meV": null, "hole_polaron_mass_m_e": null, "mean_longitudinal_polar_phonon_meV": 74}, "structure": {"cell": {"a": 5.857, "c": 7.466}, "sites": [["Sc", "3a", 0, 0, 0], ["Sb", "3a", 0, 0, 0.3939], ["O", "9b", 0.182, 0.818, 0.8879]], "relaxed_in": "r²SCAN", "starting_structure": "a calculated one from the Alexandria database"}, "ground_state": {"method": "r²SCAN", "program": "dft", "energy_above_hull_meV_per_atom": 67, "magnetic_order": "none"}, "notes_on_the_results": {"notes": ["ε∞ is 4.36 and ε₀ is 11.6, and 1/ε∞ − 1/ε₀, as a mean over directions, is 0.142. The longitudinal polar modes that screen most lie between 44 and 87 meV.", "Electrons, at the zone-boundary point k = (0.5, 0, 0.5): the conductivity mass is 0.62, and α uses ⟨√m⟩² = 0.62. Summed over the polar modes, α is 1.53, and with a mean phonon of 74 meV the length √(ħ/2mω) is 9.1 Å. The polaron is bound by 116 meV, and its mass is 0.82.", "Holes, at a point near k = (0.35, 0.26, 0.48): the conductivity mass is 2.0, and α uses ⟨√m⟩² = 2.6. Summed over the polar modes, α is 3.10, and with a mean phonon of 74 meV the length √(ħ/2mω) is 4.5 Å. The polaron is bound by 240 meV, and its mass is 5.6. With the band's anisotropy, the coupling is taken to add to the polaron's mass as α = 4.21 would in a round band. By direction and band, the masses run from about 1.2 to 16 or more, so one mass stands for them only roughly. So heavy a carrier, with so short a length, may really be a small polaron, which this model doesn't describe. None of these numbers for the holes counts as a value, since in r²SCAN another valley at the zone-boundary point k = (0, 0, 1.5), or a flat stretch of the band, lies within 0.05 eV of their edge, and the model leaves that out."]}, "run_times": {"this_property": ["r²SCAN DFPT Γ-point phonons, permittivity and Born charges with their ground state (5 atoms, 112 k-points, further k-points of its own for the field's response): 30 s on 4 vCPUs (Intel Xeon).", "r²SCAN single point with band energies, 5 runs (5 atoms, 112 k-points): from 5 s (bands at 3 k-points) to 35 s (bands at 393 k-points) on 4 vCPUs (Intel Xeon), summing to 67 s.", "Together these used 6.5 vCPU-minutes."]}}